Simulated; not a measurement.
{"formula": "Ni5AlAs2", "space_group": "Immm", "property": "electric field gradients and quadrupole couplings", "method": {"name": "r²SCAN", "program": "our DFT code", "known_error": "In our tests on 74 crystals, 83 quadrupole couplings of various elements lay typically 10% from the measured ones, and within 25% four times in five, though small ones can be far off."}, "notes": ["The gradients are for atoms at rest. Vzz is the tensor's principal value of largest size. A coupling is the size of eQVzz/h, for the isotope's tabulated quadrupole moment Q (Stone, IAEA, INDC(NDS)-0833, 2021). A site's number counts its element's sites in the structure's order."], "caution": "Some of these results are doubtful; see the notes after them.", "structure": {"cell": {"a": 3.622, "b": 5.01, "c": 11.085}, "sites": [["Ni", "2a", 0, 0, 0], ["Ni", "8l", 0, 0.2507, 0.3848], ["Al", "2d", 0.5, 0, 0.5], ["As", "4i", 0, 0, 0.2084]], "relaxed_in": "r²SCAN", "starting_structure": "a calculated one from the Alexandria database"}, "values": {"sites": {"Ni1": {"Vzz_1e21_V_per_m2": 5.2, "asymmetry": 0.78, "isotope": "61Ni", "quadrupole_coupling_size_MHz": 20.4, "highest_NQR_line_MHz": 11.2}, "Ni2": {"Vzz_1e21_V_per_m2": -1.7, "asymmetry": 0.96, "isotope": "61Ni", "quadrupole_coupling_size_MHz": 6.66, "highest_NQR_line_MHz": 3.8}, "Al": {"Vzz_1e21_V_per_m2": 2.62, "asymmetry": 0.15, "isotope": "27Al", "quadrupole_coupling_size_MHz": 9.3, "highest_NQR_line_MHz": 2.78}, "As": {"Vzz_1e21_V_per_m2": -12.0, "asymmetry": 0.27, "Vzz_axis": "along c (towards a neighbouring Ni)", "isotope": "75As", "quadrupole_coupling_size_MHz": 90.3, "highest_NQR_line_MHz": 45.7}}}, "ground_state": {"method": "r²SCAN", "program": "our DFT code", "energy_above_hull_meV_per_atom": 67, "magnetic_order": "none"}, "notes_on_the_results": {"notes": ["By Löwdin's projections, As's p orbital along the axis of Vzz holds 1.33 electrons, and the two across it 1.19 each on average. These counts move charge from anions to cations, so they compare only between sites with like neighbours, and to about 0.03 electron. In our tests an imbalance of under 0.2 electron followed the gradient poorly.", "The gradient at Ni1 and Ni2 is less sure than the known error says. In our repeats of gradients over 0.3 × 10²¹ V/m² that passed our other checks, our DFT code's and VASP's sizes differed by over a quarter at 17 of 48 sites of Ni and 12 of 44 of Ir, against 4% of all others.", "At Ni1, Ni2 and Al, a coarser mesh of k-points may change the gradient by up to a quarter, or by 0.04 × 10²¹ V/m² where it is small.", "Where the asymmetry is near 1, Vzz's sign and axis say little."]}, "run_times": {"this_property": ["Our DFT code, r²SCAN single point with electric field gradients, 2 runs (8 atoms): 20 s (1,920 k-points) and 35 s (4,320 k-points) on 16 vCPUs (AMD EPYC).", "Our DFT code, r²SCAN single point (8 atoms, 960 k-points): 39 s on 4 vCPUs (AMD EPYC).", "Together these used 17 vCPU-minutes."]}}